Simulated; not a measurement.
{"conductor": "Ir (fcc)", "boundary": "Σ9 (114)[1-10] symmetric tilt boundary", "disorientation_deg": 38.9, "guest": "Ru", "series": ["The resistance that guests add to the Σ9 (114)[1-10] symmetric tilt boundary of Ir (fcc)", "The resistance that Ru adds to conductors' grain boundaries"], "method": "Landauer transmission at zero bias between two semi-infinite perfect crystals, from plane-wave PAW DFT in our DFT code, in r²SCAN, PBEsol, LAK (the meta-GGA of Lebeda, Aschebrock and Kümmel) and PBEsol+SOC (with spin–orbit coupling), all on one structure. The junction's potential comes from a slab of 117 atoms, with about 15 Å or more of each crystal, k-points that span 38 Å or more, a Gaussian smearing of 0.1 eV and no search for lower electronic states. Each crystal's potential comes from a bulk run of its own. The plane waves fade out smoothly around 570 eV in r²SCAN, 360 eV in PBEsol, 570 eV in LAK and 360 eV in PBEsol+SOC. The conductance per area, G, is averaged over the electrons' energies at 300 K, with the atoms at rest, and is summed over 506 inequivalent k-points in r²SCAN, which the program refined. With G₁ and G₂ the perfect crystals' ballistic conductances, the specific resistance is 1/G − (1/G₁ + 1/G₂)/2, a formula that takes the arriving electrons' directions to be randomised. 1 fΩ m² is 10⁻¹⁵ Ω m². Those sizes and methods are of the cell with 3.19 guests per nm². The clean boundary has the same cutoffs, in its own repeat.", "structure_found_by": "The clean boundary is flat, ordered and at 0 K. 18,417 trials on interatomic potentials, ranked by the learned potential PET-MAD, proposed its forms. r²SCAN relaxed the best in a periodic bicrystal, whose boundaries are about 12 Å apart, and this is the lowest that ended soundly, or the simplest that ties with it. It was then set between two perfect crystals at r²SCAN's lattice, which were held at the offset of that bicrystal's grains, and r²SCAN relaxed the 23 Å between them again, in a slab with about 7 Å or more of each. At 0.8 guests per nm², a learned potential proposed the guest's sites, r²SCAN relaxed 11 of them, and the lowest sound one was taken. Each denser cell starts from that site in a smaller repeat, with no new search, so it needn't be the lowest form at its coverage, and whether it would form wasn't calculated. Every cell was relaxed as a bicrystal with guests at one of its two boundaries, whose grains could part and slide, and then between perfect crystals as the clean one was. The guests are an ordered array, and not a random one. The dilute guest had no moment over 0.1 μB, so no cell has spin.", "tests": "On 15 ordered grain boundaries in 11 conductors, 25 Å of each crystal in the slab changed the resistance by at most 0.5%. Relaxing a region about 10 Å thicker around each of those boundaries changed its resistance by at most 2%. As a second code, SIESTA with TBtrans repeated 200 of our smaller ordered boundaries in PBEsol, on the same structures and by the same formula. Of those, 95 had a guest, and 183 were drawn at random. It gave no result on 2 more. Our DFT code's whole resistance differed from SIESTA's by a median 1.3%, and by at most 20%. In seven null tests, in which the guest was the host's own atom in a shaken supercell, the resistance came within 1.5% of the clean boundary's, and our margin for a real change is twice that. Without the refined run, what the guests add in the main method moved by a median 0.2% of the clean boundary's resistance, and by at most 3%, in 51 cells of 19 cases. A null test at copper's coherent twin was then 3.6% off, so without that run the margin is 7% at a boundary that reflects under a tenth.", "lab_check": "We found no usable measurement of what a known amount of an impurity adds to a boundary's resistance. On elemental metals' clean boundaries this method missed its lab check, as in earlier studies, since real polycrystals resisted up to several times as much.", "doubts": ["Some of these results are doubtful; see the notes after them."], "the_dilute_site": {"about": "In r²SCAN, PBEsol and RPBE, on r²SCAN's structures, scaled to each method's lattice, at a fixed length and at 0 K. A negative energy favours the boundary over the guest's lowest site in the bulk. In 20 tests, twice the area moved such an energy by about 0.04 eV on average (3 to 6% of the mean size), and by 0.2 eV at most. The lab check above isn't of these energies.", "sort": "in place of Ir", "distance_from_the_boundary's_plane_A": 3.11, "segregation_energy_eV": {"r²SCAN": 0.0, "PBEsol": 0.0, "RPBE": 0.0}}, "by_coverage": [{"guests_per_nm2": 0.8, "guests'_spacing_along_their_rows_and_between_those_A": [10.9, 11.5], "doubts": ["Some of these results are doubtful; see the notes after them."], "results": {"r²SCAN": {"specific_resistance_fOhm_m2": 0.55, "conductance_per_fOhm_m2": 0.9621, "perfect_crystal's_ballistic_conductance_per_fOhm_m2": 2.04, "percent_of_channels_reflected": 52.9, "program's_estimate_of_the_k_sum's_error_in_the_conductance_percent": 0.7}, "PBEsol": {"specific_resistance_fOhm_m2": 0.545, "conductance_per_fOhm_m2": 0.9708, "perfect_crystal's_ballistic_conductance_per_fOhm_m2": 2.06, "percent_of_channels_reflected": 52.9, "program's_estimate_of_the_k_sum's_error_in_the_conductance_percent": 0.8}, "LAK": {"specific_resistance_fOhm_m2": 0.569, "conductance_per_fOhm_m2": 0.9381, "perfect_crystal's_ballistic_conductance_per_fOhm_m2": 2.01, "percent_of_channels_reflected": 53.4, "program's_estimate_of_the_k_sum's_error_in_the_conductance_percent": 0.7}, "PBEsol+SOC": {"no_result": "It ran out of memory."}}, "clean_boundary's_specific_resistance_fOhm_m2": {"r²SCAN": 0.55, "PBEsol": 0.543, "LAK": 0.57, "PBEsol+SOC": 0.584}, "added_resistance_fOhm_m2": {"r²SCAN": 0.0, "PBEsol": 0.002, "LAK": -0.001}, "added_as_percent_of_the_clean": {"r²SCAN": 0, "PBEsol": 0, "LAK": 0}, "agreement": "The change is within our margin of 3% in every method.", "in_r²SCAN": {"guest's_neighbours_within_1.25_times_its_shortest_bonds_A": {"Ir": [2.68, 2.68, 2.69, 2.7, 2.7, 2.71, 2.71, 2.72, 2.73, 2.73, 2.76, 2.76]}, "widening_over_the_clean_boundary_A": 0.0, "grains'_slide_from_the_start_A": 0.01, "largest_change_in_a_distance_under_3.5_A_from_the_start_A": 0.02, "guest's_Bader_charge_e": 0.39}, "notes_on_the_results": {"doubts": ["In r²SCAN and PBEsol and LAK this cell or the clean one lacks the second, refined self-consistent run, so their difference is less sure."]}}, {"guests_per_nm2": 3.19, "guests'_spacing_along_their_rows_and_between_those_A": [2.7, 11.5], "doubts": ["Some of these results are doubtful; see the notes after them."], "results": {"r²SCAN": {"specific_resistance_fOhm_m2": 0.562, "conductance_per_fOhm_m2": 0.9531, "perfect_crystal's_ballistic_conductance_per_fOhm_m2": 2.05, "percent_of_channels_reflected": 53.5, "program's_estimate_of_the_k_sum's_error_in_the_conductance_percent": 0.8}, "PBEsol": {"specific_resistance_fOhm_m2": 0.555, "conductance_per_fOhm_m2": 0.9623, "perfect_crystal's_ballistic_conductance_per_fOhm_m2": 2.06, "percent_of_channels_reflected": 53.4, "program's_estimate_of_the_k_sum's_error_in_the_conductance_percent": 0.7}, "LAK": {"specific_resistance_fOhm_m2": 0.582, "conductance_per_fOhm_m2": 0.9289, "perfect_crystal's_ballistic_conductance_per_fOhm_m2": 2.02, "percent_of_channels_reflected": 54.0, "program's_estimate_of_the_k_sum's_error_in_the_conductance_percent": 0.8}, "PBEsol+SOC": {"specific_resistance_fOhm_m2": 0.598, "conductance_per_fOhm_m2": 0.9003, "perfect_crystal's_ballistic_conductance_per_fOhm_m2": 1.95, "percent_of_channels_reflected": 53.8, "program's_estimate_of_the_k_sum's_error_in_the_conductance_percent": 0.8}}, "clean_boundary's_specific_resistance_fOhm_m2": {"r²SCAN": 0.55, "PBEsol": 0.543, "LAK": 0.57, "PBEsol+SOC": 0.584}, "added_resistance_fOhm_m2": {"r²SCAN": 0.012, "PBEsol": 0.012, "LAK": 0.012, "PBEsol+SOC": 0.013}, "added_as_percent_of_the_clean": {"r²SCAN": 2, "PBEsol": 2, "LAK": 2, "PBEsol+SOC": 2}, "agreement": "The change is within our margin of 3% in every method.", "in_r²SCAN": {"guest's_neighbours_within_1.25_times_its_shortest_bonds_A": {"Ir": [2.67, 2.67, 2.69, 2.7, 2.7, 2.7, 2.72, 2.72, 2.75, 2.75], "Ru": [2.72, 2.72]}, "widening_over_the_clean_boundary_A": -0.02, "grains'_slide_from_the_start_A": 0.01, "largest_change_in_a_distance_under_3.5_A_from_the_start_A": 0.04, "guest's_Bader_charge_e": 0.34}, "notes_on_the_results": {"doubts": ["In r²SCAN and PBEsol and LAK and PBEsol+SOC this cell or the clean one lacks the second, refined self-consistent run, so their difference is less sure."]}}], "the_boundary": {"about": "In r²SCAN, for the clean boundary in the periodic bicrystal. A bond joins atoms within 3.28 Å. An atom is disturbed if its neighbours lie, as a root mean square, over a tenth of the shortest bond from their places in either grain.", "lattice_constants_A": [3.845, 3.845, 3.845], "energy_J_m2": 1.63, "excess_volume_A3_per_A2": 0.31, "repeat's_area_A2": 31.4, "the_boundary's_plane_is": "no mirror or glide plane", "disturbed_atoms_per_nm2": 38.3, "net_bonds_missing_per_nm2": 19.1, "shortest_distances_A": {"bicrystal": {"Ir–Ir": 2.56}, "bulk": {"Ir–Ir": 2.72}}}, "structure_at_3.19_guests_per_nm2": {"guest's_place_among_the_atoms_between_counted_from_0": 18, "repeat_in_the_plane_A": [[2.7188, 0.0, 0.0], [0.0, 11.5349, 0.0]], "lower_crystal": {"fills_the_heights_below_A": 0.019, "vectors_A": [[-2.7188, 0.0, 0.0], [0.0, -11.5349, 0.0], [1.3594, -4.4858, 0.4531]], "atoms_A": [["Ir", 2.04, 1.372, 5.683]]}, "atoms_between_A": [["Ir", 2.04, 9.064, 0.252], ["Ir", 0.68, 4.578, 0.701], ["Ir", 2.04, 0.085, 1.156], ["Ir", 0.68, 7.145, 1.609], ["Ir", 2.04, 2.651, 2.041], ["Ir", 0.68, 9.707, 2.532], ["Ir", 2.04, 5.218, 2.963], ["Ir", 0.68, 0.726, 3.409], ["Ir", 2.04, 7.788, 3.878], ["Ir", 0.68, 3.281, 4.295], ["Ir", 2.04, 10.356, 4.824], ["Ir", 0.681, 5.874, 5.223], ["Ir", 2.04, 1.363, 5.668], ["Ir", 0.681, 8.449, 6.171], ["Ir", 2.04, 3.917, 6.521], ["Ir", 0.681, 10.956, 7.102], ["Ir", 2.04, 6.553, 7.49], ["Ir", 0.681, 1.95, 7.94], ["Ru", 2.04, 9.048, 8.49], ["Ir", 0.681, 4.61, 8.667], ["Ir", 2.04, 0.055, 9.415], ["Ir", 0.681, 7.143, 9.782], ["Ir", 2.04, 2.759, 10.042], ["Ir", 0.681, 9.647, 10.746], ["Ir", 0.681, 4.907, 11.196], ["Ir", 0.681, 1.997, 12.12], ["Ir", 2.04, 7.053, 12.169], ["Ir", 2.04, 11.26, 12.398], ["Ir", 2.04, 4.317, 13.318], ["Ir", 0.681, 9.051, 13.482], ["Ir", 2.04, 1.867, 14.33], ["Ir", 0.68, 6.371, 14.497], ["Ir", 2.04, 10.834, 15.035], ["Ir", 0.68, 3.792, 15.572], ["Ir", 2.04, 8.261, 15.853], ["Ir", 0.68, 1.184, 16.476], ["Ir", 2.04, 5.724, 16.826], ["Ir", 0.68, 10.172, 17.274], ["Ir", 2.04, 3.134, 17.813], ["Ir", 0.68, 7.64, 18.167], ["Ir", 2.04, 0.557, 18.707], ["Ir", 0.68, 5.07, 19.103], ["Ir", 2.04, 9.545, 19.554], ["Ir", 0.68, 2.488, 20.051], ["Ir", 2.04, 6.987, 20.45], ["Ir", 0.68, 11.454, 20.947], ["Ir", 2.04, 4.421, 21.38], ["Ir", 0.68, 8.897, 21.832], ["Ir", 2.04, 1.846, 22.298], ["Ir", 0.68, 6.339, 22.728], ["Ir", 2.04, 10.816, 23.201]], "upper_crystal": {"fills_the_heights_above_A": 23.423, "vectors_A": [[2.7188, 0.0, 0.0], [0.0, 11.5349, 0.0], [-1.3594, 4.4858, 0.4531]], "atoms_A": [["Ir", 0.68, 10.178, 17.306]]}}, "notes_on_the_results": {"doubts": ["Few or none of the search's random starts led straight to this form, so a lower one may well exist.", "In r²SCAN the guest hardly binds to this boundary, if at all, so it wouldn't gather there. Its site lies 3.1 Å from the plane, inside a grain."]}, "run_times": ["r²SCAN relaxation between two leads, in our DFT code (81 atoms): 20 s on one H200.", "r²SCAN relaxation of a bicrystal and its third vector, in our DFT code, 2 runs (200 atoms): 287 to 940 s each on 32 vCPUs (AMD EPYC, Intel Xeon).", "r²SCAN relaxation between two leads, in our DFT code, in which at least one calculation stopped for want of memory: 1,008 s on 32 vCPUs (Intel Xeon).", "r²SCAN relaxation between two leads, in our DFT code, 2 runs (81 to 324 atoms): 28 to 88 s each on one H100.", "r²SCAN transmission in our DFT code (468 atoms): 2,923 s on one H100.", "PBEsol transmission in our DFT code (468 atoms): 914 s on one H100.", "LAK transmission in our DFT code (468 atoms): 2,665 s on one H100.", "transmission in our DFT code, with no result as it ran out of memory, 3 runs: 97 to 161 s each on one H100.", "PBEsol+SOC transmission in our DFT code, in which at least one calculation stopped for want of memory, 3 runs: 2 to 7 s each on 32 vCPUs (AMD EPYC, AMD EPYC 9755, Intel Xeon).", "r²SCAN transmission in our DFT code, 2 runs (117 atoms): 1,445 to 1,799 s each on 32 vCPUs (AMD EPYC, Intel Xeon).", "PBEsol transmission in our DFT code, 2 runs (117 atoms): 823 to 2,058 s each on 32 vCPUs (Intel Xeon).", "LAK transmission in our DFT code, 2 runs (117 atoms): 1,402 to 1,535 s each on 32 vCPUs (AMD EPYC 9755).", "PBEsol+SOC transmission in our DFT code, 2 runs (117 atoms): 250 to 598 s each on one H100.", "r²SCAN relaxation of a bicrystal and its third vector, in our DFT code, 2 runs (50 atoms): 73 to 148 s each on 16 vCPUs (AMD EPYC, Intel Xeon)."]}